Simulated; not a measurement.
{"formula": "SrCaO2", "space_group": "I4_1/amd", "property": "point defect", "of": {"defect": "interstitial Sr"}, "method": {"name": "HSE06 supercell at one k-point, with the atoms held where r²SCAN left them after a search in PBEsol, and corrected for its size", "program": "VASP 6.6.1, with our DFT code for the band gap and the permittivities, and pydefect 0.10.1 for the correction"}, "notes": ["Charges from +2 to 0 were calculated, in a supercell of 64 atoms whose images lie 10.0 Å apart. There, at one mean-value k-point, away from Γ, VASP relaxed four defect structures with PBEsol, and then, with r²SCAN, the best at each charge that the defect held. A relaxation stops, often at its first step in the second functional, once it is predicted to gain under 4 meV more in the first or 8 meV in the second, and that gain is counted. One that runs out of steps may have up to 50 meV left. The size correction (after Kumagai and Oba) uses a static permittivity of 16 to 22 by axis.", "Only its likeliest places were calculated, so a lower one may have been missed. Only the nearest neighbours are listed, so longer bonds may be left out.", "The remaining notes are on the crystal's structure and ground state.", "The gap in r²SCAN is typically 20 to 30% too narrow, by our tests."], "caution": "Some of these results are doubtful; see the notes after them.", "values": {"host_band_gap_eV": 5.02, "stable_charges": [2, 1, 0], "further_charges_may_be_stable": true, "transition_levels": [{"charges": "+2/+1", "above_valence_band_eV": null, "below_conduction_band_eV": null}, {"charges": "+1/0", "above_valence_band_eV": null, "below_conduction_band_eV": null}]}, "structure": {"origin_choice": 2, "cell": {"a": 5, "c": 9.926}, "sites": [["Sr", "4a", 0, 0.75, 0.125], ["Ca", "4b", 0, 0.25, 0.375], ["O", "8e", 0, 0.25, 0.1351]], "relaxed_in": "r²SCAN", "starting_structure": "a calculated one from the Alexandria database"}, "ground_state": {"method": "r²SCAN", "program": "our DFT code", "energy_above_hull_meV_per_atom": 35, "magnetic_order": "none"}, "notes_on_the_results": {"notes": ["VASP then ran HSE06 on three of the defect's structures and on the perfect cell, with the atoms held. Those are the states that were stable in r²SCAN or might become so, and the hybrid hasn't tested any other charge. The valence-band top is the perfect cell's highest level, moved by r²SCAN's step from its k-point to the true top, and the gap of 5.0 eV is HSE06's by our DFT code.", "A carrier that is widely spread in r²SCAN isn't shown to be localised in the hybrid. In so small a cell its exchange with itself and the size correction then make its level too deep, so that isn't settled.", "As the Fermi level rises through the gap, the defect's charge goes from +2 to +1, then 0. (+2/+1) isn't settled, and came out 4.79 eV above the valence-band top and 0.22 eV below the conduction-band bottom. (+1/0) isn't settled, and came out 5.00 eV above the valence-band top and 0.02 eV below the conduction-band bottom. No negative state was found to be stable in the gap.", "Counting from the valence-band top, the study from r²SCAN's energies, in the same gap, has (+2/+1) not settled; (+1/0) not settled. Not all of that study's levels are settled.", "At a charge of +2, it has 4 O at 2.25 to 2.28 Å, 2 Ca at 2.69 Å and 2 Sr at 2.71 Å. At a charge of +1, with one unpaired electron and 33% of the atoms' spin on two Sr and one Ca, it has 4 O at 2.25 to 2.30 Å, 2 Ca at 2.66 Å and 2 Sr at 2.69 Å. At a charge of 0, it has 4 O at 2.27 to 2.35 Å, 2 Ca at 2.59 to 2.63 Å and 2 Sr at 2.65 to 2.68 Å.", "At a charge of +1 the structure wasn't relaxed in the hybrid, and may spread the electron too far in so polar a crystal, so its level may be deeper.", "No run was made at a negative charge, since the search stops where PBEsol shows no level of the defect's own for more electrons, so such a state isn't ruled out.", "HSE06 often makes so wide a gap too narrow, by a few tenths of an eV or, in the widest, by over 2 eV, so levels may lie further from one edge or both than is given, and one just inside the true gap may be missed.", "The remaining notes are on the crystal's structure and ground state.", "Another structure of this formula, one from Alexandria in space group R-3m, lies 6 meV per atom below the crystal."], "on_the_method": {"known_error": "This sort of defect wasn't checked systematically, but donors' levels deeper than 0.1 eV were 0.3 eV from measured ones on average, and anion vacancies' 0.5 eV."}}, "run_times": {"this_property": ["Our DFT code, r²SCAN single point (8 atoms, 75 k-points): 4 s on 4 vCPUs (AMD EPYC).", "Our DFT code, HSE06 single point with band energies (8 atoms, 75 k-points, bands at 1 k-point): 17 s on 16 vCPUs (AMD EPYC).", "Our DFT code, r²SCAN single point with band energies (8 atoms, 147 k-points, bands at 4 k-points): 5 s on 4 vCPUs (AMD EPYC).", "Our DFT code, r²SCAN DFPT Γ-point phonons, permittivity and Born charges with their ground state (8 atoms, 75 k-points, further k-points of its own for the field's response): 26 s on 4 vCPUs (AMD EPYC).", "pydefect, finite-size charge corrections, 14 runs: 2 to 6 s each on 4 vCPUs, summing to 44 s.", "Its runs, timed or not, include those on the perfect crystal, and the semilocal search for the defect's structures."]}}